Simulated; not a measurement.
{"formula": "Ba2ScInS5", "space_group": "Cmc2_1", "property": "spontaneous polarisation and its reversal", "method": {"name": "r²SCAN+rVV10, by the Berry phase along a path from a relaxed non-polar structure, at 0 K", "program": "The DFT code, with our own scripts for that structure, the path, the branch and the barrier", "known_error": "In our tests on 22 ferroelectric phases, the polarisation at 0 K was typically 28% from the one measured at finite temperature and usually too high, by half or more in all five with barriers under 5 meV per atom. At worst it was 6.6 times the measured one in SrBi₂Ta₂O₉ and 3.5 times in Sn₂P₂S₆, or 1.9 and 2.3 times other published values, which we took up only after seeing those misses. No measurement tests the barrier or the field."}, "notes": ["The polarisation is the change from the reference, a non-polar structure halfway to the reversed crystal, on the one branch that the Berry phase follows over 6 points of a path from there to the crystal, which are interpolated and not relaxed. It is the charge that this route carries, and one that moves other atoms, or turns whole molecules, can give another size or the opposite sign.", "The reference was relaxed with its symmetry held, and is given with its own axes, origin and order of sites.", "The reference is the top of the path. Another route could be easier.", "Of two far references that were found, DFT was given only the one that a learned potential, PET-OMat, chose after relaxing each itself. No value here is the potential's.", "References were sought only in the crystal's primitive cell. An antipolar order that needs a larger cell wasn't tried, and could lie far lower, even below the crystal.", "The remaining notes are on the crystal's structure and ground state.", "The gap in r²SCAN+rVV10 is typically 20 to 30% too narrow, by our tests."], "caution": "Some of these results are doubtful; see the notes after them.", "values": {"spontaneous_polarisation_μC_per_cm2": 31.2, "switching_barrier_upper_bound_meV_per_atom": 77.0, "polar_well_depth_upper_bound_meV_per_atom": 77.0, "ideal_switching_field_upper_bound_MV_per_cm": 75.4, "its_components_along_the_axes_μC_per_cm2": {"c": 31.2}, "quanta_between_branches_μC_per_cm2": {"c": 44.5}, "shifts_along_the_polarisation_Å": {"Ba1": 0.73, "Ba2": -0.1, "Sc": 0.03, "In": 0.99, "S1": -0.43, "S2": 0.12, "S3": 0.09, "S4": 0.26, "S5": -0.04}, "reference_band_gap_eV": 0.59, "reference_energy_above_the_crystal_meV_per_atom": 77.0, "reference_structure": {"space_group": "Cmcm", "cell": {"a": 4.051, "b": 18.504, "c": 11.911}, "sites": [["Ba", "8f", 0, 0.3745, 0.0304], ["Sc", "4c", 0, 0.7272, 0.25], ["In", "4c", 0, 0.0049, 0.25], ["S", "4a", 0, 0, 0], ["S", "4c", 0, 0.5793, 0.25], ["S", "4c", 0, 0.8712, 0.25], ["S", "8f", 0, 0.2149, 0.1148]]}}, "structure": {"cell": {"a": 4.031, "b": 17.85, "c": 12.78}, "sites": [["Ba", "4a", 0, 0.1171, 0], ["Ba", "4a", 0, 0.1361, 0.3744], ["Sc", "4a", 0, 0.2141, 0.6648], ["In", "4a", 0, 0.4469, 0.2399], ["S", "4a", 0, 0.0554, 0.6285], ["S", "4a", 0, 0.2893, 0.0367], ["S", "4a", 0, 0.3112, 0.3048], ["S", "4a", 0, 0.3511, 0.6832], ["S", "4a", 0, 0.4955, 0.9094]], "relaxed_in": "r²SCAN+rVV10", "starting_structure": "a calculated one from the Alexandria database"}, "ground_state": {"method": "r²SCAN+rVV10", "program": "dft", "energy_above_hull_meV_per_atom": 14, "magnetic_order": "none"}, "notes_on_the_results": {"notes": ["The shifts of the crystal's sites run from the reference to the crystal, and are measured from the mean of the S atoms. The largest shift in any direction is 1.31 Å, of In.", "The ideal field comes from the path's steepest slope of the energy against the polarisation, with the whole crystal turning over at once. That is 4.9 times the path's mean slope, against 1.5 in a simple double well. Much of it may therefore arise because the points between the ends aren't relaxed. Real crystals switch at far lower fields, by moving the walls between domains, if they don't break down first.", "The path has a gap at every point that was calculated.", "The search went on to far references, which take a large shear, or a shift of over 1.2 Å for some atom or 0.56 Å as a root mean square. Their paths' values are printed only for comparison, since a real crystal may well not switch by so long a route.", "A far one, in space group C2/c, lies 264 meV per atom above the crystal. Its unrelaxed path's barrier is 420 meV per atom, and it carries 57.9 μC/cm²."]}, "run_times": {"this_property": ["r²SCAN+rVV10 relaxation, 4 runs (18 atoms): from 8 s (81 k-points, 2 steps) to 17 s (24 k-points, 10 steps) on 16 vCPUs, summing to 53 s.", "r²SCAN+rVV10 single point, 2 runs (18 atoms, 80 k-points): 13 to 18 s each on 16 vCPUs (Intel Xeon).", "r²SCAN+rVV10 single point with band energies, 7 runs (18 atoms, 80 k-points): from 12 s (bands at 15 k-points) to 31 s (bands at 86 k-points) on 16 vCPUs (Intel Xeon), summing to 2.2 min.", "r²SCAN+rVV10 single point with Berry-phase polarisation, 17 runs (18 atoms): from 6 s (108 k-points) to 27 s (98 k-points) on 16 vCPUs, summing to 4.3 min.", "The learned potential PET-OMat, screening of polarisation-switching paths (18 atoms, 2 paths): 24 s on 4 vCPUs (AMD EPYC).", "Together these used 2.2 vCPU-hours."]}}